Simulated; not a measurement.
{"formula": "C15H13BrO4", "space_group": "P-1", "property": "refractive index and optical absorption", "method": {"name": "r²SCAN+rVV10 by independent particles, moved to HSE06's gap, without excitons, local fields, phonons or spin–orbit coupling", "program": "dft", "known_error": "In our tests on three crystals of molecules or rare-gas atoms the refractive index was 6 to 9% too high, partly because their relaxed cells are denser than the measured ones."}, "notes": ["Local fields, which are strong in a molecule or a molecular ion, would lower the index most along its bonds, and can halve the birefringence, though they hardly changed a carbonate's.", "The onsets rest on HSE06's gap, which is too narrow in such crystals, and leave out excitons, which lower a real edge and so take back much of that error, or reverse it. In our two tests, that gap lay 0.3 and 0.4 eV above the measured edge of absorption.", "The remaining notes are on the crystal's structure and ground state.", "In a crystal of molecules, the gap in r²SCAN+rVV10 was typically 35 to 45% narrower than by G₀W₀ in our tests."], "values": {"refractive_index_at_long_wavelengths": 1.74, "electronic_permittivity": 3.03, "refractive_index_at_589_nm": 1.77, "refractive_index_at_589_nm_by_polarisation": {"at 31° from b": 1.63, "at 31° from a": 1.77, "at 43° from c": 1.91}, "birefringence_at_long_wavelengths": 0.255, "birefringence_at_589_nm": 0.285, "abbe_number": 31, "onset_of_direct_absorption_at_1_per_μm_eV": 4.95, "onset_above_band_gap_eV": 0.06, "onset_of_direct_absorption_at_10_per_μm_eV": 5.09, "direct_absorption_at_589_nm_per_μm": 0, "efficiency_of_an_ideal_solar_cell_0.5_μm_thick_by_direct_absorption_percent": 0.0}, "structure": {"cell": {"a": 6.592, "b": 7.932, "c": 13.235, "alpha": 101.82, "beta": 93.09, "gamma": 109.53}, "sites": [["C", "2i", 0.0133, 0.0645, 0.2322], ["C", "2i", 0.0664, 0.2654, 0.0115], ["C", "2i", 0.0427, 0.8473, 0.0841], ["C", "2i", 0.0485, 0.6611, 0.9185], ["C", "2i", 0.1221, 0.4519, 0.6604], ["C", "2i", 0.2543, 0.1105, 0.4355], ["C", "2i", 0.2593, 0.1466, 0.252], ["C", "2i", 0.2619, 0.8855, 0.1128], ["C", "2i", 0.2698, 0.7009, 0.9441], ["C", "2i", 0.3042, 0.9394, 0.3966], ["C", "2i", 0.3287, 0.2464, 0.367], ["C", "2i", 0.3583, 0.8965, 0.3017], ["C", "2i", 0.3681, 1.0037, 0.2191], ["C", "2i", 0.3748, 0.812, 0.0408], ["C", "2i", 0.4294, 0.6467, 0.6069], ["H", "2i", -0.0365, 0.572, 0.8441], ["H", "2i", 0.0145, 0.5262, 0.6481], ["H", "2i", 0.0885, 0.3904, 0.7267], ["H", "2i", 0.0799, 0.0765, 0.4388], ["H", "2i", 0.1059, 0.3465, 0.5902], ["H", "2i", 0.2392, 0.296, 0.0291], ["H", "2i", 0.2545, 0.3517, 0.3854], ["H", "2i", 0.302, 0.8512, 0.4496], ["H", "2i", 0.3049, 0.2459, 0.203], ["H", "2i", 0.3356, 0.1746, 0.5153], ["H", "2i", 0.359, 0.6442, 0.8885], ["H", "2i", 0.4531, 0.1556, 0.9376], ["H", "2i", 0.4601, 0.9244, 0.7856], ["O", "2i", 0.081, 0.083, 0.8494], ["O", "2i", 0.1043, 0.8759, 0.7168], ["O", "2i", 0.3258, 0.6169, 0.5228], ["O", "2i", 0.3439, 0.5777, 0.6855], ["Br", "2i", 0.4497, 0.6892, 0.2677]], "relaxed_in": "r²SCAN+rVV10", "starting_structure": "a measured one from the Crystallography Open Database"}, "ground_state": {"method": "r²SCAN+rVV10", "program": "dft", "energy_above_hull_meV_per_atom": 230, "magnetic_order": "none"}, "notes_on_the_results": {"notes": ["Every transition is moved up by 0.92 eV, which makes the least direct gap 4.95 eV, as in HSE06. The band gap in HSE06 is 4.89 eV, and without phonons nothing is absorbed between the two.", "The transition across r²SCAN+rVV10's least direct gap, at Γ, is weak: its Kane energy 2|p|²/m is 0.15 eV, as a mean over polarisations. The first transition at that point whose mean Kane energy is 1 eV or more lies 0.40 eV higher.", "Some polarisation reaches 1 per μm at 4.95 eV, and at 5.24 eV all of them do, a spread of 0.29 eV. The first polarisation lies at 42° from c and the last at 56° from a, 86° apart.", "Up to 12 eV, the mean ε₂, smoothed by 0.1 eV, has a peak of 4.1 at 5.9 eV.", "The remaining notes are on the crystal's structure and ground state.", "Its volume ends 6% smaller than in the measured structure from which it began. The calculation leaves out thermal and zero-point expansion."]}, "run_times": {"this_property": ["HSE06 single point with band energies (66 atoms, 12 k-points, bands at 6 k-points): 47 s on 32 vCPUs (Intel Xeon).", "r²SCAN+rVV10 single point with independent-particle optics (66 atoms, 30 k-points, 260 bands, k·p interpolation between the k-points): 48 s on 16 vCPUs (Intel Xeon).", "r²SCAN+rVV10 single point with independent-particle optics (66 atoms, 30 k-points, 1 k-point for the optics, 99 empty bands): 44 s on 16 vCPUs (Intel Xeon).", "Together these used 50 vCPU-minutes."]}}